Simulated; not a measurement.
{"series": "Ions by the loss of X from MoCpX, in the gas", "what_changes": "the ligand X", "about": "These values are gathered from the members' own records, and the series may have further members that aren't given here. A pair of members is compared in the methods that have both. The methods disagree on it if two put it in opposite orders, each by more than any stated margin, and it's otherwise too close to tell if one is within that margin. Signs are counted likewise. A percentage is null where the mean size is within the margin. Agreement between methods doesn't show that they're right.", "quantities": [{"quantity": "the threshold at 0 K of dissociative attachment, with the electron on what is lost, in eV", "methods_and_checks": ["A threshold is the least energy that an electron has to bring for the parts at rest, with no barrier or resonance calculated, and a negative one means that the step gives out energy. Single points in PySCF, in a triple-zeta basis with diffuse functions (quadruple zeta for CCSD(T)), on ωB97X-D3(BJ) structures, with a shared spin–orbit shift and, unless the value is vertical, zero-point energy. A member may never have been made. Each ion has the lowest form that any start reached. Other isomers weren't searched for, and may lie lower. Thresholds of attachment aren't checked against measurements."], "members": [{"member": "e⁻ + MoCp2 → MoCp + Cp⁻ (X = Cp)", "ωB97M-V": 3.65, "PBE0-D3(BJ)": 3.58, "r²SCAN-D4": 3.45, "B2GP-PLYP-D3(BJ)": 3.86}, {"member": "e⁻ + MoCp(allyl) → MoCp + allyl⁻ (X = allyl, allyl)", "note": "The methods disagree on the spin of MoCp(allyl): the singlet is lower in B2GP-PLYP-D3(BJ), by up to 0.10 eV. The relaxed MoCp(allyl) is taken as the triplet in every method.", "ωB97M-V": 3.27, "PBE0-D3(BJ)": 3.21, "r²SCAN-D4": 3.09, "B2GP-PLYP-D3(BJ)": 3.45}, {"member": "e⁻ + MoCpH → MoCp + H⁻ (X = H)", "note": "The quintet of MoCpH lies too close to its triplet to be sure of its spin.", "ωB97M-V": 2.35, "PBE0-D3(BJ)": 2.41, "r²SCAN-D4": 2.3, "B2GP-PLYP-D3(BJ)": 2.67, "CCSD(T)": 2.48}, {"member": "e⁻ + MoCpMe → MoCp + CH3⁻ (X = Me)", "ωB97M-V": 2.98, "PBE0-D3(BJ)": 3.06, "r²SCAN-D4": 2.95, "B2GP-PLYP-D3(BJ)": 3.21, "CCSD(T)": 3.1}, {"member": "e⁻ + MoCpF → MoCp + F⁻ (X = F)", "ωB97M-V": 3.17, "PBE0-D3(BJ)": 3.16, "r²SCAN-D4": 3.19, "B2GP-PLYP-D3(BJ)": 3.28, "CCSD(T)": 3.24}, {"member": "e⁻ + MoCpCl → MoCp + Cl⁻ (X = Cl)", "ωB97M-V": 1.72, "PBE0-D3(BJ)": 1.76, "r²SCAN-D4": 1.7, "B2GP-PLYP-D3(BJ)": 1.98, "CCSD(T)": 1.88}, {"member": "e⁻ + MoCpBr → MoCp + Br⁻ (X = Br)", "ωB97M-V": 1.38, "PBE0-D3(BJ)": 1.42, "r²SCAN-D4": 1.35, "B2GP-PLYP-D3(BJ)": 1.68, "CCSD(T)": 1.53}, {"member": "e⁻ + MoCp(NH2) → MoCp + NH2⁻ (X = NH2, amido)", "ωB97M-V": 3.58, "PBE0-D3(BJ)": 3.63, "r²SCAN-D4": 3.55, "B2GP-PLYP-D3(BJ)": 3.78, "CCSD(T)": 3.66}, {"member": "e⁻ + MoCp(OH) → MoCp + OH⁻ (X = OH, hydroxo)", "ωB97M-V": 3.64, "PBE0-D3(BJ)": 3.65, "r²SCAN-D4": 3.61, "B2GP-PLYP-D3(BJ)": 3.78, "CCSD(T)": 3.7}, {"member": "e⁻ + MoCp(OMe) → MoCp + OCH3⁻ (X = OMe, methoxo)", "ωB97M-V": 3.38, "PBE0-D3(BJ)": 3.36, "r²SCAN-D4": 3.31, "B2GP-PLYP-D3(BJ)": 3.63, "CCSD(T)": 3.55}], "agreement": {"margin": 0.05, "all methods": {"on_each_member's_sign": {"agree": 10, "disagree": 0}, "on_each_pair's_order": {"agree": 41, "disagree": 3, "too_close_to_tell": 1}}, "PBE0-D3(BJ) against ωB97M-V": {"on_each_member's_sign": {"agree": 10, "disagree": 0}, "on_each_pair's_order": {"agree": 41, "disagree": 0, "too_close_to_tell": 4}, "mean_difference": 0.012, "mean_absolute_difference_as_percent_of_the_mean_size": 1.5, "mean_absolute_difference_in_changes_between_members_as_percent_of_their_mean_size": 6.6}, "r²SCAN-D4 against ωB97M-V": {"on_each_member's_sign": {"agree": 10, "disagree": 0}, "on_each_pair's_order": {"agree": 42, "disagree": 2, "too_close_to_tell": 1}, "mean_difference": -0.062, "mean_absolute_difference_as_percent_of_the_mean_size": 2.3, "mean_absolute_difference_in_changes_between_members_as_percent_of_their_mean_size": 8.1}, "B2GP-PLYP-D3(BJ) against ωB97M-V": {"on_each_member's_sign": {"agree": 10, "disagree": 0}, "on_each_pair's_order": {"agree": 43, "disagree": 0, "too_close_to_tell": 2}, "mean_difference": 0.22, "mean_absolute_difference_as_percent_of_the_mean_size": 7.6, "mean_absolute_difference_in_changes_between_members_as_percent_of_their_mean_size": 8.7}, "CCSD(T) against ωB97M-V": {"on_each_member's_sign": {"agree": 8, "disagree": 0}, "on_each_pair's_order": {"agree": 27, "disagree": 0, "too_close_to_tell": 1}, "mean_difference": 0.118, "mean_absolute_difference_as_percent_of_the_mean_size": 4.2, "mean_absolute_difference_in_changes_between_members_as_percent_of_their_mean_size": 5.1}}}, {"quantity": "the threshold at 0 K of dissociative ionisation, in eV", "methods_and_checks": ["A threshold is the least energy that an electron has to bring for the parts at rest, with no barrier or resonance calculated, and a negative one means that the step gives out energy. Single points in PySCF, in a triple-zeta basis with diffuse functions (quadruple zeta for CCSD(T)), on ωB97X-D3(BJ) structures, with a shared spin–orbit shift and, unless the value is vertical, zero-point energy. A member may never have been made. Each ion has the lowest form that any start reached. Other isomers weren't searched for, and may lie lower. The check that follows covers only the members that are marked as within it. On 16 measured thresholds of dissociative ionisation (of halomethanes, three hydrides and three carbonyls), ωB97M-V is off by a mean of 0.25 eV (2.1%), which passes the limit of 3% that was set beforehand, as do its trends."], "members": [{"member": "e⁻ + MoCp2 → MoCp⁺ + Cp + 2 e⁻ (X = Cp)", "ωB97M-V": 11.18, "PBE0-D3(BJ)": 11.1, "r²SCAN-D4": 11.06, "B2GP-PLYP-D3(BJ)": 11.33}, {"member": "e⁻ + MoCp(allyl) → MoCp⁺ + allyl + 2 e⁻ (X = allyl, allyl)", "note": "The methods disagree on the spin of MoCp(allyl): the singlet is lower in B2GP-PLYP-D3(BJ), by up to 0.10 eV. The relaxed MoCp(allyl) is taken as the triplet in every method.", "ωB97M-V": 9.5, "PBE0-D3(BJ)": 9.4, "r²SCAN-D4": 9.36, "B2GP-PLYP-D3(BJ)": 9.55}, {"member": "e⁻ + MoCpH → MoCp⁺ + H + 2 e⁻ (X = H)", "note": "The quintet of MoCpH lies too close to its triplet to be sure of its spin.", "ωB97M-V": 8.86, "PBE0-D3(BJ)": 8.78, "r²SCAN-D4": 8.91, "B2GP-PLYP-D3(BJ)": 8.81, "CCSD(T)": 8.97}, {"member": "e⁻ + MoCpMe → MoCp⁺ + CH3 + 2 e⁻ (X = Me)", "ωB97M-V": 8.78, "PBE0-D3(BJ)": 8.77, "r²SCAN-D4": 8.75, "B2GP-PLYP-D3(BJ)": 8.79, "CCSD(T)": 8.92}, {"member": "e⁻ + MoCpF → MoCp⁺ + F + 2 e⁻ (X = F)", "ωB97M-V": 12.25, "PBE0-D3(BJ)": 12.17, "r²SCAN-D4": 12.41, "B2GP-PLYP-D3(BJ)": 12.26, "CCSD(T)": 12.35}, {"member": "e⁻ + MoCpCl → MoCp⁺ + Cl + 2 e⁻ (X = Cl)", "ωB97M-V": 11.06, "PBE0-D3(BJ)": 11.07, "r²SCAN-D4": 11.2, "B2GP-PLYP-D3(BJ)": 11.12, "CCSD(T)": 11.17}, {"member": "e⁻ + MoCpBr → MoCp⁺ + Br + 2 e⁻ (X = Br)", "ωB97M-V": 10.36, "PBE0-D3(BJ)": 10.47, "r²SCAN-D4": 10.6, "B2GP-PLYP-D3(BJ)": 10.54, "CCSD(T)": 10.56}, {"member": "e⁻ + MoCp(NH2) → MoCp⁺ + NH2 + 2 e⁻ (X = NH2, amido)", "ωB97M-V": 9.99, "PBE0-D3(BJ)": 9.96, "r²SCAN-D4": 10.02, "B2GP-PLYP-D3(BJ)": 10.05, "CCSD(T)": 10.15}, {"member": "e⁻ + MoCp(OH) → MoCp⁺ + OH + 2 e⁻ (X = OH, hydroxo)", "ωB97M-V": 11.09, "PBE0-D3(BJ)": 11.02, "r²SCAN-D4": 11.16, "B2GP-PLYP-D3(BJ)": 11.15, "CCSD(T)": 11.25}, {"member": "e⁻ + MoCp(OMe) → MoCp⁺ + OCH3 + 2 e⁻ (X = OMe, methoxo)", "ωB97M-V": 10.59, "PBE0-D3(BJ)": 10.52, "r²SCAN-D4": 10.63, "B2GP-PLYP-D3(BJ)": 10.76, "CCSD(T)": 10.86}], "agreement": {"margin": 0.05, "all methods": {"on_each_member's_sign": {"agree": 10, "disagree": 0}, "on_each_pair's_order": {"agree": 40, "disagree": 2, "too_close_to_tell": 3}}, "PBE0-D3(BJ) against ωB97M-V": {"on_each_member's_sign": {"agree": 10, "disagree": 0}, "on_each_pair's_order": {"agree": 41, "disagree": 0, "too_close_to_tell": 4}, "mean_difference": -0.04, "mean_absolute_difference_as_percent_of_the_mean_size": 0.6, "mean_absolute_difference_in_changes_between_members_as_percent_of_their_mean_size": 5.1}, "r²SCAN-D4 against ωB97M-V": {"on_each_member's_sign": {"agree": 10, "disagree": 0}, "on_each_pair's_order": {"agree": 41, "disagree": 2, "too_close_to_tell": 2}, "mean_difference": 0.044, "mean_absolute_difference_as_percent_of_the_mean_size": 1.0, "mean_absolute_difference_in_changes_between_members_as_percent_of_their_mean_size": 10.8}, "B2GP-PLYP-D3(BJ) against ωB97M-V": {"on_each_member's_sign": {"agree": 10, "disagree": 0}, "on_each_pair's_order": {"agree": 43, "disagree": 0, "too_close_to_tell": 2}, "mean_difference": 0.07, "mean_absolute_difference_as_percent_of_the_mean_size": 0.8, "mean_absolute_difference_in_changes_between_members_as_percent_of_their_mean_size": 6.7}, "CCSD(T) against ωB97M-V": {"on_each_member's_sign": {"agree": 8, "disagree": 0}, "on_each_pair's_order": {"agree": 26, "disagree": 0, "too_close_to_tell": 2}, "mean_difference": 0.156, "mean_absolute_difference_as_percent_of_the_mean_size": 1.5, "mean_absolute_difference_in_changes_between_members_as_percent_of_their_mean_size": 4.7}}}, {"quantity": "the threshold at 0 K of dissociative attachment, with the electron on what remains, in eV", "methods_and_checks": ["A threshold is the least energy that an electron has to bring for the parts at rest, with no barrier or resonance calculated, and a negative one means that the step gives out energy. Single points in PySCF, in a triple-zeta basis with diffuse functions (quadruple zeta for CCSD(T)), on ωB97X-D3(BJ) structures, with a shared spin–orbit shift and, unless the value is vertical, zero-point energy. A member may never have been made. Each ion has the lowest form that any start reached. Other isomers weren't searched for, and may lie lower. Thresholds of attachment aren't checked against measurements."], "members": [{"member": "e⁻ + MoCp2 → MoCp⁻ + Cp (X = Cp)", "ωB97M-V": 4.49, "PBE0-D3(BJ)": 4.34, "r²SCAN-D4": 4.07, "B2GP-PLYP-D3(BJ)": 4.75}, {"member": "e⁻ + MoCp(allyl) → MoCp⁻ + allyl (X = allyl, allyl)", "note": "The methods disagree on the spin of MoCp(allyl): the singlet is lower in B2GP-PLYP-D3(BJ), by up to 0.10 eV. The relaxed MoCp(allyl) is taken as the triplet in every method.", "ωB97M-V": 2.81, "PBE0-D3(BJ)": 2.64, "r²SCAN-D4": 2.37, "B2GP-PLYP-D3(BJ)": 2.97}, {"member": "e⁻ + MoCpH → MoCp⁻ + H (X = H)", "note": "The quintet of MoCpH lies too close to its triplet to be sure of its spin.", "ωB97M-V": 2.17, "PBE0-D3(BJ)": 2.03, "r²SCAN-D4": 1.92, "B2GP-PLYP-D3(BJ)": 2.23, "CCSD(T)": 2.08}, {"member": "e⁻ + MoCpMe → MoCp⁻ + CH3 (X = Me)", "ωB97M-V": 2.09, "PBE0-D3(BJ)": 2.02, "r²SCAN-D4": 1.76, "B2GP-PLYP-D3(BJ)": 2.21, "CCSD(T)": 2.03}, {"member": "e⁻ + MoCpF → MoCp⁻ + F (X = F)", "ωB97M-V": 5.56, "PBE0-D3(BJ)": 5.41, "r²SCAN-D4": 5.41, "B2GP-PLYP-D3(BJ)": 5.68, "CCSD(T)": 5.46}, {"member": "e⁻ + MoCpCl → MoCp⁻ + Cl (X = Cl)", "ωB97M-V": 4.36, "PBE0-D3(BJ)": 4.31, "r²SCAN-D4": 4.21, "B2GP-PLYP-D3(BJ)": 4.54, "CCSD(T)": 4.28}, {"member": "e⁻ + MoCpBr → MoCp⁻ + Br (X = Br)", "ωB97M-V": 3.67, "PBE0-D3(BJ)": 3.71, "r²SCAN-D4": 3.61, "B2GP-PLYP-D3(BJ)": 3.97, "CCSD(T)": 3.67}, {"member": "e⁻ + MoCp(NH2) → MoCp⁻ + NH2 (X = NH2, amido)", "ωB97M-V": 3.3, "PBE0-D3(BJ)": 3.21, "r²SCAN-D4": 3.02, "B2GP-PLYP-D3(BJ)": 3.47, "CCSD(T)": 3.27}, {"member": "e⁻ + MoCp(OH) → MoCp⁻ + OH (X = OH, hydroxo)", "ωB97M-V": 4.4, "PBE0-D3(BJ)": 4.26, "r²SCAN-D4": 4.16, "B2GP-PLYP-D3(BJ)": 4.57, "CCSD(T)": 4.36}, {"member": "e⁻ + MoCp(OMe) → MoCp⁻ + OCH3 (X = OMe, methoxo)", "ωB97M-V": 3.9, "PBE0-D3(BJ)": 3.76, "r²SCAN-D4": 3.64, "B2GP-PLYP-D3(BJ)": 4.18, "CCSD(T)": 3.97}], "agreement": {"margin": 0.05, "all methods": {"on_each_member's_sign": {"agree": 10, "disagree": 0}, "on_each_pair's_order": {"agree": 40, "disagree": 2, "too_close_to_tell": 3}}, "PBE0-D3(BJ) against ωB97M-V": {"on_each_member's_sign": {"agree": 10, "disagree": 0}, "on_each_pair's_order": {"agree": 41, "disagree": 0, "too_close_to_tell": 4}, "mean_difference": -0.106, "mean_absolute_difference_as_percent_of_the_mean_size": 3.1, "mean_absolute_difference_in_changes_between_members_as_percent_of_their_mean_size": 5.3}, "r²SCAN-D4 against ωB97M-V": {"on_each_member's_sign": {"agree": 10, "disagree": 0}, "on_each_pair's_order": {"agree": 41, "disagree": 2, "too_close_to_tell": 2}, "mean_difference": -0.258, "mean_absolute_difference_as_percent_of_the_mean_size": 7.0, "mean_absolute_difference_in_changes_between_members_as_percent_of_their_mean_size": 10.8}, "B2GP-PLYP-D3(BJ) against ωB97M-V": {"on_each_member's_sign": {"agree": 10, "disagree": 0}, "on_each_pair's_order": {"agree": 43, "disagree": 0, "too_close_to_tell": 2}, "mean_difference": 0.182, "mean_absolute_difference_as_percent_of_the_mean_size": 5.0, "mean_absolute_difference_in_changes_between_members_as_percent_of_their_mean_size": 6.9}, "CCSD(T) against ωB97M-V": {"on_each_member's_sign": {"agree": 8, "disagree": 0}, "on_each_pair's_order": {"agree": 26, "disagree": 0, "too_close_to_tell": 2}, "mean_difference": -0.0412, "mean_absolute_difference_as_percent_of_the_mean_size": 1.6, "mean_absolute_difference_in_changes_between_members_as_percent_of_their_mean_size": 4.7}}}]}